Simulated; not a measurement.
{"formula": "CrO(SeO4)", "space_group": "P-1", "property": "band gap and magnetic moments under pressure", "method": {"name": "r²SCAN, from cells of slightly less and more volume with the shape and atoms relaxed, at 0 K", "program": "dft", "known_error": "In our tests of r²SCAN on nine mostly stiff crystals without moments, the gap's dE/d ln V was on average 1.0 eV from the measured one and its dE/dP 7 meV per GPa, though a soft crystal's error per GPa can be many times that, and those tests say nothing of a magnet's slopes."}, "notes": ["The remaining notes are on the crystal's structure and ground state.", "r²SCAN can choose the wrong magnetic order, or give one to a crystal that really has none."], "caution": "The crystal's structure or ground state is in some doubt; see the notes after the results.", "values": {"gap_slope_with_pressure_meV_per_GPa": -21.7, "gap_slope_with_log_volume_eV": 1.33, "least_direct_gap_slope_with_log_volume_eV": 1.4, "log_moment_slope_with_log_volume": 0.14, "hydrostatic_bulk_modulus_GPa": 61.5}, "structure": {"cell": {"a": 5.242, "b": 5.265, "c": 7.008, "alpha": 109.67, "beta": 109.46, "gamma": 91.14}, "sites": [["Cr", "1a", 0, 0, 0], ["Cr", "1b", 0, 0, 0.5], ["Se", "2i", 0.3788, 0.6244, 0.2512], ["O", "2i", 0.0442, 0.9585, 0.7419], ["O", "2i", 0.2507, 0.7336, 0.0482], ["O", "2i", 0.2748, 0.7575, 0.4583], ["O", "2i", 0.2855, 0.3237, 0.6558], ["O", "2i", 0.3174, 0.2908, 0.1579]], "relaxed_in": "r²SCAN", "starting_structure": "a calculated one from the Alexandria database"}, "ground_state": {"method": "r²SCAN", "program": "dft", "energy_above_hull_meV_per_atom": 55, "band_gap_eV": 0.39, "magnetic_order": "antiferromagnetic", "kind_of_order_is_decided_in_this_method": false}, "notes_on_the_results": {"notes": ["With 1% less and more volume (steps of 0.01 in ln V), and the shape and atoms relaxed, in the same magnetic order, the pressure changes by +0.63 and −0.60 GPa, which is a bulk modulus of 61.5 GPa. Each 1% of volume changes a by 0.44%, b by 0.43% and c by 0.08%, and the angles too.", "The r²SCAN gap changes by −13 meV when squeezed and by +13 meV when stretched, so dE/d ln V is 1.33 eV and dE/dP is −21.7 meV per GPa.", "The least direct gap changes by −14 meV when squeezed and by +14 meV when stretched, so its dE/d ln V is 1.40 eV and its dE/dP is −22.7 meV per GPa.", "The integral of the spin density's size, which is 0.36 μB per atom, changes by −0.14% when squeezed and by +0.14% when stretched, so d ln m/d ln V is 0.14.", "The remaining notes are on the crystal's structure and ground state.", "The magnetic order is undecided, since the lowest states are too close to rank with confidence.", "Without a U, the gap in r²SCAN of a compound with moments on an open d shell can be several times too narrow."]}, "run_times": {"this_property": ["r²SCAN relaxation in a fixed cell, 9 runs (28 atoms, 120 k-points, spin-polarised): from 55 s (2 steps) to 2.5 min (6 steps) on 16 vCPUs (AMD EPYC), summing to 17 min.", "r²SCAN single point with band energies, 3 runs (28 atoms, 120 k-points, bands at 79 k-points, spin-polarised): 45 to 56 s each on 16 vCPUs (AMD EPYC), summing to 2.5 min.", "Together these used 5.1 vCPU-hours."]}}